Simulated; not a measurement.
{"formula": "MgS", "space_group": "R3m", "property": "Bader charges", "method": {"name": "r²SCAN, with Bader's analysis of the density", "program": "our DFT code", "known_error": "In our tests on over 100 crystals, our DFT code's and VASP's mean charges of an element differed by 0.01 e in the median, and by about 0.3 e at most, in perchlorates, where our DFT code's match a calculation with all the electrons."}, "notes": ["A Bader charge is not an oxidation state: in a salt it's usually smaller, and in an alloy it also counts how the atoms share the space.", "Our own script averages the atoms' charges, and gives any maximum of the density on a bond between two like atoms of a non-metal or metalloid to those atoms.", "The remaining notes are on the crystal's structure and ground state.", "The gap in r²SCAN is typically 20 to 30% too narrow, by our tests."], "structure": {"cell": {"a": 4.019, "c": 29.198}, "sites": [["Mg", "3a", 0, 0, 0], ["Mg", "3a", 0, 0, 0.2217], ["Mg", "3a", 0, 0, 0.4442], ["S", "3a", 0, 0, 0.084], ["S", "3a", 0, 0, 0.306], ["S", "3a", 0, 0, 0.5282]], "relaxed_in": "r²SCAN", "starting_structure": "a calculated one from the Alexandria database"}, "values": {"mean_charges_e": {"Mg": 1.68, "S": -1.68}, "mean_basin_volumes_Å3": {"Mg": 6.3, "S": 39.0}}, "ground_state": {"method": "r²SCAN", "program": "our DFT code", "energy_above_hull_meV_per_atom": 26, "magnetic_order": "none"}, "notes_on_the_results": {"notes": ["The remaining notes are on the crystal's structure and ground state.", "The crystal lies 26 meV per atom above another structure of this formula, a measured one (COD 9008672) in space group Fm-3m."]}, "run_times": {"this_property": ["Our DFT code, r²SCAN single point with Bader charges (6 atoms, 392 k-points): 7 s on 4 vCPUs (AMD EPYC)."]}}